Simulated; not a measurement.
{"formula": "SrIrO3", "space_group": "Pnma", "property": "Bader charges", "method": {"name": "r²SCAN, with Bader's analysis of the density", "program": "our DFT code", "known_error": "In our tests on over 100 crystals, our DFT code's and VASP's mean charges of an element differed by 0.01 e in the median, and by about 0.3 e at most, in perchlorates, where our DFT code's match a calculation with all the electrons."}, "notes": ["A Bader charge is not an oxidation state: in a salt it's usually smaller, and in an alloy it also counts how the atoms share the space.", "Our own script averages the atoms' charges, and gives any maximum of the density on a bond between two like atoms of a non-metal or metalloid to those atoms.", "Electrons between the atoms, as in an electride, count as an atom's unless the density has a maximum there.", "The values leave out spin–orbit coupling.", "The remaining notes are on the crystal's structure and ground state.", "A real form can lie above another if it is made at high pressure or temperature. DFT can also misrank two forms, as r²SCAN puts rutile above anatase, and hcp Co above bcc.", "Without a U, r²SCAN can turn an insulating oxide or halide with moments into a metal.", "r²SCAN can give a metal moments that are too large, or that the real one lacks, and can choose the wrong order."], "caution": "The crystal's structure or ground state is in some doubt; see the notes after the results.", "structure": {"cell": {"a": 5.589, "b": 7.888, "c": 5.58}, "sites": [["Sr", "4c", 0.0378, 0.25, 0.4934], ["Ir", "4a", 0, 0, 0], ["O", "4c", 0.4876, 0.25, 0.5747], ["O", "8d", 0.2082, 0.5383, 0.7081]], "relaxed_in": "r²SCAN", "starting_structure": "a calculated one from the Materials Project"}, "values": {"mean_charges_e": {"Sr": 1.63, "Ir": 1.73, "O": -1.12}, "mean_basin_volumes_Å3": {"Sr": 15.0, "Ir": 12.2, "O": 11.5}}, "ground_state": {"method": "r²SCAN", "program": "our DFT code", "energy_above_hull_meV_per_atom": 50, "magnetic_order": "ferromagnetic"}, "notes_on_the_results": {"notes": ["The remaining notes are on the crystal's structure and ground state.", "The crystal lies 50 meV per atom above another structure of this formula, one built by analogy with a form of CaIrO₃, in space group Cmcm.", "The moments vanish in a run with spin–orbit coupling, so the magnetic order that is given may exist only without it."]}, "run_times": {"this_property": ["Our DFT code, r²SCAN single point with Bader charges (20 atoms, 400 k-points, spin-polarised): 34 s on 16 vCPUs (AMD EPYC)."]}}